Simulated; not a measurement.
{"formula": "ZrTiMn4", "space_group": "R3m", "property": "magnetic moments under pressure", "method": {"name": "r²SCAN, from cells of slightly less and more volume with the shape and atoms relaxed, at 0 K", "program": "dft", "known_error": "In our tests of r²SCAN on three strongly magnetic metals, the net moment's fall with pressure was within 12% of the measured one in two of them, but three times too small in YFe₂, and in 29 crystals whose d ln m/d ln V was 1 or more, another meta-GGA found no magnetic order in half, and typically differed by a factor of two in the rest."}, "notes": ["r²SCAN can give V, Cr or Mn moments that are too large, or that the real metal lacks, and may then make it far too soft. In one test, on ten metals in which a third or more of the atoms were of those elements and had at least 1 μB, three bulk moduli were 24 to 43% below the measured ones, and the rest within 18%.", "The remaining notes are on the crystal's structure and ground state.", "A non-collinear magnetic order, of which none was calculated, may be lower.", "r²SCAN can give a metal moments that are too large, or that the real one lacks, and can choose the wrong order.", "r²SCAN's large moments on Mn made several metals' volumes over 5% too large in our tests."], "caution": "The crystal's structure or ground state is in some doubt; see the notes after the results.", "values": {"log_moment_slope_with_log_volume": 1.63, "hydrostatic_bulk_modulus_GPa": 74.6}, "structure": {"cell": {"a": 5.193, "c": 11.901}, "sites": [["Zr", "3a", 0, 0, 0], ["Ti", "3a", 0, 0, 0.2519], ["Mn", "3a", 0, 0, 0.6254], ["Mn", "9b", 0.1662, 0.8338, 0.4588]], "relaxed_in": "r²SCAN", "starting_structure": "a calculated one from the Alexandria database"}, "ground_state": {"method": "r²SCAN", "program": "dft", "energy_above_hull_meV_per_atom": 27, "magnetic_order": "ferrimagnetic"}, "notes_on_the_results": {"notes": ["With 2% less and more volume (steps of 0.02 in ln V), and the shape and atoms relaxed, in the same magnetic order, the pressure changes by +1.51 and −1.48 GPa, which is a bulk modulus of 74.6 GPa. Each 1% of volume changes a by 0.31% and c by 0.37%.", "The integral of the spin density's size, which is 2.54 μB per atom, changes by −3.44% when squeezed and by +3.08% when stretched, so d ln m/d ln V is 1.63. The net moment changes by −0.019 and +0.016 μB per formula unit.", "The remaining notes are on the crystal's structure and ground state.", "The crystal's relaxation began in space group F-43m with 6 atoms in the primitive cell, and didn't keep that symmetry.", "The crystal lies 27 meV per atom above another structure of this formula, one from the Materials Project in space group C2/m.", "Against the structure on which the magnetic orders were first compared, the lowest one's relaxation strains the crystal by up to 4.5%."]}, "run_times": {"this_property": ["r²SCAN relaxation in a fixed cell, 5 runs (6 atoms, 10×10×10 k-mesh, spin-polarised): from 21 s (1 step) to 44 s (3 steps) on 16 vCPUs (Intel Xeon), summing to 2.6 min."]}}